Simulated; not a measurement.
{"material": "amorphous LaAlO₃", "defect": "Hf in place of La", "method": "These results are calculated by density functional theory, in the hybrid HSE06 unless a key names another functional. The film is modelled by 6 periodic cells, with no surface, which were chosen from 8 for a low energy and a wide gap. First the learned potential PET-MAD-S 1.6 quenched them from the melt at about 60 K/ps, with springs to keep hot anions from pairing. r²SCAN then aged each by keeping whichever of over 100 local disturbances lowered it, and r²SCAN+rVV10 relaxed it to zero stress. Plain r²SCAN then relaxed its atoms once more. Each site is a random La atom of a cell. The film only relaxes about the defect, and isn't melted or annealed with it, so an impurity that was there during growth may be bonded otherwise. Our plane-wave PAW DFT code relaxed each charge at fixed volume and spin, first in r²SCAN (500 eV) from distorted starts and from the neighbouring charges' structures, and then in HSE06 (450 eV) from the best of those, at the k-point (¼, ¼, ¼), with Γ too for the band edges. Spin–orbit coupling and zero-point motion are left out. Charged cells have Kumagai and Oba's correction, and vertical levels that of Gake et al., both in our own code, with the film's dielectric constants from perturbation theory in r²SCAN, at Γ in one to three of its cells.", "known_error": "In our tests, mostly on vacancies, H and main-group guests in oxides and nitrides, a site's thermodynamic level in HSE06 moved by 0.05 eV in VASP at the same structures (root mean square), by 0.2 in a cell four times as large, and by 0.2 with 60% more starts, which moved a mean of six sites by 0.1. Most hardly moved, and a few by 1 eV or more. Those starts moved HSE06's vertical levels by 0.4 eV, and formation energies in both HSE06 and r²SCAN by 0.2, apart from two sites in Si₃N₄. Where we compared them, HSE06's gaps of such cells lay from about 1.5 eV under measured ones (SiO₂ and AlN) to about 1 over (Nb₂O₅), so whether a level near an edge is in a real film's gap isn't settled.", "check_against_measurements": "In HSE06, eleven vertical levels in amorphous oxides were 0.9 eV from measured absorption, photoemission and detrapping energies (root mean square), which misses our bar of 0.6, though an absorption also has the attraction that these leave out. The error in a change was 1.2 eV, against 2.1 for predicting none. HSE06's thermodynamic levels in two silicate glasses failed against redox potentials in melts: under 80% of pairs were in order, and changes were worse than predicting none. A melt compensates each charge and these cells don't, and the errors follow the defect's charge, by about 1 eV for each unit.", "definitions": "A level is the Fermi level at which two relaxed charges are equal in energy, whatever barrier lies between them. A vertical level keeps the atoms of its first charge, and has no attraction between electron and hole. Each method's edges are its own highest filled and lowest empty levels of the same cell with nothing added. They can be tail states, and they and the film's own traps can lie on the miscoordinated atoms that a fast quench leaves. U is the level at which a charge gains an electron less that at which it loses one. It is given only at sites where every carrier is on or beside the defect, and the spin on the Hf changes in both steps with no bond between anions made or broken, so its mean needn't be the difference of the mean levels. A carrier counts as spread if under about half of it lies in a sphere of 15 atoms' volume. So small a cell can't hold a shallow, hydrogen-like state. A state with no unpaired electron is spin-restricted. Each method has its own state of each charge, which is the lowest that it found, except that one with a spread carrier has to be 0.7 eV lower to count, and one with a carrier trapped elsewhere 0.5 eV. Charges that weren't tried can be lower, as the film itself can trap further carriers. A bond is any contact within 0.45 Å of the covalent radii's sum that no third atom bridges at over 80°. Formation energies have the Fermi level at the method's own valence edge, and exchange atoms with hcp Hf and double hcp La. They leave out what the glass itself gained, where undoing the defect shows a gain. If the Hf held all the change, its formal valence would be the charge plus 3.", "charges_tried": ["+1", "0", "−1"], "sites": 6, "levels": [{"charges": "+1/0", "above_valence_edge_in_hse06_ev": {"mean": 4.61, "standard_deviation": 0.32, "sites": 6}, "below_conduction_edge_in_hse06_ev": {"mean": 0.66, "standard_deviation": 0.26, "sites": 6}, "above_valence_edge_by_site_in_hse06_ev": [4.45, 4.79, 4.62, 5.15, 4.24, 4.42], "above_valence_edge_where_all_carriers_are_on_or_beside_the_defect_in_hse06_ev": {"mean": 4.61, "standard_deviation": 0.39, "sites": 4}, "above_valence_edge_in_r2scan_ev": {"mean": 3.89, "standard_deviation": 0.38, "sites": 6}, "notes_on_hse06": ["At 2 of the 6 sites a carrier lies mainly on the film's atoms beyond the defect's first neighbours at charge 0, in a trap that the film has anyway or that the defect made."]}, {"charges": "0/−1", "above_valence_edge_in_hse06_ev": {"mean": 4.79, "standard_deviation": 0.28, "sites": 6}, "below_conduction_edge_in_hse06_ev": {"mean": 0.48, "standard_deviation": 0.31, "sites": 6}, "above_valence_edge_by_site_in_hse06_ev": [5.12, 4.39, 5.01, 4.59, 4.95, 4.69], "above_valence_edge_where_all_carriers_are_on_or_beside_the_defect_in_hse06_ev": {"mean": 4.88, "standard_deviation": 0.17, "sites": 3}, "above_valence_edge_in_r2scan_ev": {"mean": 3.91, "standard_deviation": 0.37, "sites": 6}, "notes_on_hse06": ["At 1 of the 6 sites a carrier lies mainly on the film's atoms beyond the defect's first neighbours at charge 0 and −1, in a trap that the film has anyway or that the defect made.", "At 1 of the 6 sites a carrier lies mainly on the film's atoms beyond the defect's first neighbours at charge 0, in a trap that the film has anyway or that the defect made.", "At 1 of the 6 sites a carrier lies mainly on the film's atoms beyond the defect's first neighbours at charge −1, in a trap that the film has anyway or that the defect made."]}, {"charges": "+1/−1", "above_valence_edge_in_hse06_ev": {"mean": 4.7, "standard_deviation": 0.14, "sites": 6}, "below_conduction_edge_in_hse06_ev": {"mean": 0.57, "standard_deviation": 0.1, "sites": 6}, "above_valence_edge_by_site_in_hse06_ev": [4.78, 4.59, 4.81, 4.87, 4.59, 4.56], "above_valence_edge_where_all_carriers_are_on_or_beside_the_defect_in_hse06_ev": {"mean": 4.64, "standard_deviation": 0.12, "sites": 4}, "above_valence_edge_in_r2scan_ev": {"mean": 3.9, "standard_deviation": 0.09, "sites": 6}, "notes_on_hse06": ["At 2 of the 6 sites a carrier lies mainly on the film's atoms beyond the defect's first neighbours at charge −1, in a trap that the film has anyway or that the defect made."]}], "vertical_levels": [{"from_charge": "+1", "to_charge": "0", "above_valence_edge_in_hse06_ev": {"mean": 5.54, "sites": 1}, "below_conduction_edge_in_hse06_ev": {"mean": -0.34, "sites": 1}, "above_valence_edge_by_site_in_hse06_ev": [null, null, null, null, 5.54, null], "notes_on_hse06": ["At 5 of the 6 sites there is no value, as a carrier lay away from the defect, the orbital nearest the gap wasn't the defect's, the changed state wasn't found on it, or a calculation failed. The mean leaves such sites out.", "At 1 of the 6 sites it lies within the conduction band."]}, {"from_charge": "0", "to_charge": "+1", "above_valence_edge_in_hse06_ev": {"mean": 3.06, "standard_deviation": 0.14, "sites": 4}, "below_conduction_edge_in_hse06_ev": {"mean": 2.21, "standard_deviation": 0.1, "sites": 4}, "above_valence_edge_by_site_in_hse06_ev": [null, null, 3.25, 3.08, 2.99, 2.92], "notes_on_hse06": ["At 2 of the 6 sites there is no value, as a carrier lay away from the defect, the orbital nearest the gap wasn't the defect's, the changed state wasn't found on it, or a calculation failed. The mean leaves such sites out."]}, {"from_charge": "−1", "to_charge": "0", "above_valence_edge_in_hse06_ev": {"mean": 3.22, "standard_deviation": 1.16, "sites": 4}, "below_conduction_edge_in_hse06_ev": {"mean": 2.04, "standard_deviation": 1.18, "sites": 4}, "above_valence_edge_by_site_in_hse06_ev": [null, 1.49, 3.94, null, 3.69, 3.75], "notes_on_hse06": ["At 2 of the 6 sites there is no value, as a carrier lay away from the defect, the orbital nearest the gap wasn't the defect's, the changed state wasn't found on it, or a calculation failed. The mean leaves such sites out."]}], "u_by_charge_in_hse06_ev": {"0": {"mean": 0.46, "standard_deviation": 0.23, "sites": 3}}, "states_in_hse06": [{"charge": "+1", "sites_where_it_is_the_lowest_of_the_charges_tried_somewhere_in_the_gap": 6, "sites_by_unpaired_electrons": {"0": 6}, "bonds_of_the_added_Hf": {"O": {"mean_number": 5.7, "mean_length_angstrom": 2.13}}, "formation_energy_in_r2scan_ev": {"mean": -2.1, "standard_deviation": 0.64, "sites": 6}}, {"charge": "0", "sites_by_where_its_carriers_lie": {"on or beside the defect": 4, "some trapped elsewhere in the film": 2}, "sites_where_it_is_the_lowest_of_the_charges_tried_somewhere_in_the_gap": 4, "sites_by_unpaired_electrons": {"1": 6}, "sites_by_element_with_most_spin": {"Hf": 4, "La": 2}, "the_guests_spin_and_bonds_are_of": "the 4 of these sites with no carrier elsewhere", "spin_on_the_added_Hf_where_the_state_has_unpaired_electrons": {"mean": 0.38, "standard_deviation": 0.07, "sites": 4}, "bonds_of_the_added_Hf": {"O": {"mean_number": 5.2, "mean_length_angstrom": 2.14}}, "formation_energy_in_r2scan_ev": {"mean": 1.78, "standard_deviation": 0.57, "sites": 6}}, {"charge": "−1", "sites_by_where_its_carriers_lie": {"on or beside the defect": 4, "some trapped elsewhere in the film": 2}, "sites_where_it_is_the_lowest_of_the_charges_tried_somewhere_in_the_gap": 6, "sites_by_unpaired_electrons": {"0": 4, "2": 2}, "sites_by_element_with_most_spin": {"La": 1, "Hf": 1}, "the_guests_spin_and_bonds_are_of": "the 4 of these sites with no carrier elsewhere", "bonds_of_the_added_Hf": {"O": {"mean_number": 4.5, "mean_length_angstrom": 2.12}, "La": {"mean_number": 0.5, "mean_length_angstrom": 3.81}, "Al": {"mean_number": 0.2, "mean_length_angstrom": 2.84}}, "formation_energy_in_r2scan_ev": {"mean": 5.7, "standard_deviation": 0.57, "sites": 6}}], "film": {"cells": 6, "atoms_in_a_cell": {"Al": 21, "La": 21, "O": 63}, "atoms_of_all_its_cells_by_number_of_bonds_in_r2scan": {"Al": {"4": 109, "5": 17}, "La": {"5": 3, "6": 33, "7": 62, "8": 23, "9": 5}, "O": {"3": 127, "4": 239, "5": 12}}, "density_in_r2scan_rvv10_g_per_cm3": 4.96, "static_dielectric_constant_in_r2scan": 16.1, "electronic_dielectric_constant_in_r2scan": 3.51, "gap_in_hse06_ev": 5.27, "gap_in_r2scan_ev": 4.18, "cells_found_to_trap_one_hole_stably_with_nothing_added_in_hse06": "6 of 6", "level_of_that_hole_above_valence_edge_in_hse06_ev": {"mean": 0.91, "standard_deviation": 0.12, "sites": 6}, "cells_found_to_trap_one_electron_stably_with_nothing_added_in_hse06": "6 of 6", "level_of_that_electron_above_valence_edge_in_hse06_ev": {"mean": 4.81, "standard_deviation": 0.15, "sites": 6}}, "run_times": ["a batch of r²SCAN relaxations in our DFT code, 85 runs (105 atoms): 17 to 1,047 s each on 16 vCPUs (AMD EPYC, Intel Xeon).", "a batch of r²SCAN single points in our DFT code, 6 runs (105 atoms): 11 to 14 s each on 16 vCPUs (AMD EPYC).", "a batch of HSE06 relaxations in our DFT code, 36 runs (105 atoms): 79 to 1,253 s each on 16 vCPUs (AMD EPYC).", "a batch of HSE06 single points in our DFT code, 11 runs (105 atoms): 31 to 523 s each on 16 vCPUs (AMD EPYC)."]}